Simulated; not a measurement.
{"formula": "Na2VCl6", "space_group": "P2_1/c", "property": "relaxed structure and formation energy", "method": {"name": "r²SCAN+U (U = 1 eV on V)", "program": "dft", "known_error": "On oxides and halides with a U in our tests, it missed measured formation enthalpies by 0.03 eV per atom and volumes by 1% on average. Its competing phases and elements may have used any of our builds. Put on one zero, their energies agreed within 0.13 meV per atom in nine of ten, but about one magnetic run in fifty ended in another state."}, "notes": ["A learned potential took the relaxation's first steps, and DFT finished it. No distortion of lower symmetry was looked for, except any that an order of spins or orbitals brings, so the crystal may be unstable against one.", "The hull is built from a list of measured and predicted phases of these elements, in the same method. Most of those were relaxed by a learned potential and then loosely by DFT, which in a few left the potential's cell as it was.", "The energies of the metals with a U, and of O₂, F₂ and Cl₂, each have a shift that is fitted to measured formation enthalpies.", "A label such as Cl1 counts that element's sites, in the structure's order.", "The formation energy is relative to bcc Na, V's fitted energy and Cl₂'s fitted energy.", "In our tests on five chlorides and bromides, the gap in r²SCAN with a U was up to 1.5 eV too narrow.", "r²SCAN+U can choose the wrong magnetic order, or give one to a crystal that really has none.", "A U can give moments to a compound with one d electron that really has none, as it does the metal SrVO₃, and VO₂, whose ions really pair."], "caution": "Some of these results are doubtful; see the notes after them.", "structure": {"cell": {"a": 6.545, "b": 6.868, "c": 11.089, "beta": 122.22}, "sites": [["Na", "4e", 0.3082, 0.0995, 0.7716], ["V", "2a", 0, 0, 0], ["Cl", "4e", 0.103, 0.0294, 0.2342], ["Cl", "4e", 0.219, 0.7156, 0.0586], ["Cl", "4e", 0.3446, 0.1811, 0.0565]], "relaxed_in": "r²SCAN+U (U = 1 eV on V)", "before_relaxation": {"source": "a calculated one from the Alexandria database", "space_group": "P2_1/c", "cell": {"a": 6.645, "b": 6.986, "c": 11.326, "beta": 122.37}, "sites": [["Na", "4e", 0.3082, 0.0986, 0.7716], ["V", "2a", 0, 0, 0], ["Cl", "4e", 0.0963, 0.0335, 0.2288], ["Cl", "4e", 0.2191, 0.7199, 0.0606], ["Cl", "4e", 0.341, 0.1783, 0.0568]]}}, "values": {"formation_energy_eV_per_atom": -1.614, "energy_above_hull_meV_per_atom": 0, "band_gap_eV": 1.15, "gap_is_direct": false, "least_direct_gap_eV": 1.2, "density_g_per_cm3": 2.44, "volume_Å3_per_atom": 23.43, "magnetic_order": "ferromagnetic", "kind_of_order_is_decided_in_this_method": false, "net_moment_μB_per_formula_unit": 1.0, "dimensions_of_bonding": 3, "is_polar": false, "nearest_neighbours_Å": {"V–Cl": 2.3, "Na–Cl": 2.8}, "neighbours": {"Na": "8 Cl (7 at 2.80 to 3.09 and 1 at 3.53 Å) [1 more Cl at 3.99 Å]", "V": "6 Cl (2 at 2.30, 2 at 2.32 and 2 at 2.35 Å) [VCl₆ octahedron]", "Cl1": "1 V at 2.32 Å and 2 Na at 2.80 and 2.81 Å", "Cl2": "1 V at 2.30 Å and 3 Na (1 at 2.92, 1 at 3.02 and 1 at 3.53 Å)", "Cl3": "1 V at 2.35 Å and 3 Na (1 at 2.81, 1 at 2.94 and 1 at 3.09 Å)"}, "shortest_distances_of_other_pairs_Å": {"Na–V": 3.77}, "lowest_mixture_of_other_formulas": [{"formula": "VCl4", "space_group": "P1", "share_of_atoms": 0.556, "formation_energy_eV_per_atom": -1.23, "structure_is_from": "the Materials Project"}, {"formula": "NaCl", "space_group": "Fm-3m", "share_of_atoms": 0.444, "formation_energy_eV_per_atom": -2.086, "structure_is_from": "the Materials Project"}], "energy_above_that_mixture_meV_per_atom": -3}, "notes_on_the_results": {"notes": ["The lowest orders that were compared lie within 1 meV per magnetic atom of each other, so in this method the crystal would order only below about 10 K, if at all, unless other pairs of spins couple more strongly.", "Through its 8 Cl, Na shares a face with 1 V, edges with 4 Na and 2 V, and corners with 6 Na and 1 V. Through its 6 Cl, V shares faces with 2 Na, edges with 4 Na, and corners with 2 Na.", "Learned potentials relaxed some other structures of this formula and put them higher, and DFT didn't calculate them, so one may still be lower.", "The magnetic order is undecided, since the lowest states are too close to rank with confidence.", "The gap depends on the order: in r²SCAN+U and on the same k-points, another state, with opposed spins and no net moment, has a gap that is 0.09 eV wider.", "Occupations of the d shells' natural orbitals, out of 1 for each spin, with U = 1 eV on V: V, majority 0.99, 0.43, 0.39, 0.22, 0.20 and minority 0.35, 0.34, 0.16, 0.15, 0.10.", "The electrons with a U may settle in several states, and this is the lowest that a search found in this cell.", "The band gap is indirect, from a point near k = (0.5, 0.42, 0) to the zone-boundary point k = (0.5, 0, 0). Both edges of the gap belong to the majority spin. The least direct gap within one spin lies at a point near k = (0.5, 0.23, 0). Here k is in the reciprocal axes of the conventional cell."]}, "run_times": {"relaxation_and_ground_state": ["The learned potential PET-OMat, first guess at the structure, which DFT may not use (18 atoms): 10 s on 4 vCPUs (AMD EPYC).", "r²SCAN+U single point, 10 runs (18 atoms): from 15 s (18 k-points, light settings) to 50 s (24 k-points, spin-polarised) on 4 vCPUs (Intel Xeon), summing to 5.6 min.", "r²SCAN+U single point, 10 runs (spin-polarised): from 8 s (36 atoms, 12 k-points, light settings) to 61 s (36 atoms, 48 k-points) on 16 vCPUs, summing to 3.8 min.", "r²SCAN+U search for the lowest filling of the orbitals, 2 runs (18 atoms, 8 k-points, spin-polarised, light settings): 29 s to 3.6 min each on 4 vCPUs (Intel Xeon).", "r²SCAN+U relaxation (18 atoms, 24 k-points, spin-polarised, 6 steps): 37 s on 16 vCPUs (Intel Xeon).", "r²SCAN+U single point with band energies, 3 runs (18 atoms, 96 k-points, spin-polarised): from 12 s (bands at 37 k-points) to 17 s (bands at 8 k-points) on 16 vCPUs, summing to 46 s.", "Together these used 2.0 vCPU-hours."]}}